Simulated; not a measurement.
{"step": "H in the O vacancy → the vacancy + H on a nearby anion, in a cell of charge +1", "site": "a vacancy of O", "place": "5.8 Å into the amorphous Al₂O₃ from interface 1, the upper cation-terminated (001) face of InP under Al₂O₃", "stack": "Al₂O₃ on In-terminated InP(001)", "series": ["the step H in the O vacancy → the vacancy + H on a nearby anion, in a cell of charge +1, at the O vacancy of amorphous Al₂O₃ in a stack of Al₂O₃ on In-terminated InP(001), by its depth at interface 1, the upper cation-terminated (001) face of InP under Al₂O₃"], "model": "The clean cell has 262 atoms and is 11.8 × 11.8 Å in the plane. It repeats 19 Å of InP and 13 Å of amorphous Al₂O₃, with no vacuum. The cell is a periodic stack of 19 Å of InP(001), at its own r²SCAN lattice in the plane, and 13 Å of amorphous Al₂O₃, of about 3.2 g/cm³. The channel's two faces have 34 In–O and 2 In–H bonds. The film has just enough oxygen to close every shell. The learned potentials NEP89 and PET-MAD melted the film and cooled it over about 140 ps, with restraints that kept the faces' chosen bonds, the layers and a small dipole, and kept it from crystallising. It was chosen from several such quenches for a clean gap and a weak field in the channel, in r²SCAN, as Al₂O₃ on cation-terminated In₀.₅Ga₀.₅As(001), whose elements were then changed. r²SCAN made and undid 12 defects in it, to let it settle, and relaxed its atoms and its period. A real interface has many local structures, and this is only one model. The disorder of so small a cell leaves a built-in field of about 0.5 V/nm in the film, in HSE06, which shifts its levels with depth.", "method": "Plane-wave PAW DFT in our DFT code, with waves that fade out about a cutoff of 510 eV and end at 561, the one k-point (¼, ¼, ¼) and 0.01 eV of Gaussian smearing. A model of springs sketched routes for this step, with its possible partners and the sides from which they meet. A learned potential followed those, and proposed 4 routes. The meta-GGA r²SCAN took a single point at each one's top, and relaxed the ends of the lowest 2, with all atoms free in a fixed lattice. It ran a climbing-image nudged elastic band of five inner images on 2 of them, and the one with about the lowest top is given, with a preference for the named bonds and for low ends. The screened hybrid HSE06 then relaxed that route's ends and band again. The values in the double range-separated hybrid HISS are single points on HSE06's structures. A charge's periodic images are removed by this study's own solution of Komsa and Pasquarello's model for layered dielectrics. A band edge is the bulk's in the same functional, lined up by the potential in its layer. Every functional's start, top and end were solved with a search for lower electronic states. This is one step at one site of one model, and another mechanism can be lower. The energies have no vibrations, tunnelling or temperature.", "known_errors": "Against 10 measured activation energies of H₂'s reaction with dangling bonds and of the H's loss, with zero-point terms, HSE06 was 0.35 eV off on average (16% of their size). That missed our marks, but beat predicting no change between like cases. The others' mean misses were: HISS 0.36 eV (17%), r²SCAN 0.39 eV (18%). At the Si and Ge of a channel, its barriers counted from H₂ in the gas were on average 0.33 eV too low (21%), and its energies to free an H atom 0.48 eV too high (18%). Some of the measured barriers count from H₂ dissolved in the oxide, which could move that first error by 0.1 eV (6%) either way. Those are all in Si, SiGe, SiC or SiO₂, and no other material's, passivant's or step's energy was checked. In 162 cases drawn at random, a wider search from another seed found a top over 0.1 eV lower in r²SCAN for 11, by up to 1.05 eV (65% of its barrier). In 124 cases, VASP's r²SCAN barrier on the same structures differed by 0.01 eV on average (0.9%).", "notes": ["In r²SCAN another route's end, with the products placed otherwise, lies 0.11 eV under this one's, so the barrier from there is that much higher.", "The two paths differ in whether O165–Al213, Al181–H263 and Al218–O254 change, so some of the functionals' spread may come from that."], "conventions": "The reaction energy is the end's less the start's. Each is this route's own local minimum, with the reactants or the products side by side, and their lowest form can lie well under it. Atoms keep their numbers in the clean stack, but for added ones and the site's own H, which follow those, and z runs across the layers. Each near atom is given in one periodic image, so a bond may cross the cell's edge. An IAO charge is an atom's charge in our DFT code's intrinsic atomic orbitals. This thin cell's gap is wider than the bulk's, so it can hold a carrier on atoms that it would leave in a thick layer.", "bonds_in_HSE06": {"broken": ["Al151–H263", "O165–Al213", "Al181–O204", "Al181–H263", "Al218–O228", "Al218–O254"], "formed": ["O204–Al208", "O204–H263"]}, "barrier_eV": {"HSE06": 2.28, "HISS": 2.44, "r²SCAN": 2.37}, "reverse_barrier_eV": {"HSE06": 0.16, "HISS": 0.2, "r²SCAN": 0.07}, "reaction_energy_eV": {"HSE06": 2.12, "HISS": 2.24, "r²SCAN": 2.31}, "agreement_of_the_functionals": {"spread_of_the_barrier": "0.16 eV, or 7% of HSE06's barrier", "all_give_the_reaction_energy_one_sign": true}, "paths": {"HSE06": {"distance_along_it_angstrom": [0.0, 0.79, 1.43, 2.25, 2.96, 3.79, 4.26], "uncorrected_energy_eV": [0.0, 0.09, 0.13, 0.13, 0.65, 2.27, 2.1], "lengths_angstrom": {"Al151–H263": [1.85, 1.88, 2.0, 2.07, 2.19, 2.53, 2.73], "Al152–H263": [2.85, 2.74, 2.67, 2.53, 2.35, 2.42, 2.47], "O165–Al213": [2.23, 2.48, 2.53, 2.7, 2.68, 2.66, 2.65], "Al181–O204": [1.9, 2.04, 2.57, 2.68, 2.82, 2.76, 2.88], "Al181–H263": [1.77, 1.71, 1.66, 1.65, 1.65, 1.89, 2.11], "O204–Al208": [2.88, 2.47, 2.02, 1.96, 1.92, 2.05, 2.05], "O204–H263": [2.51, 2.56, 2.73, 2.71, 2.16, 1.23, 1.0], "Al218–O228": [2.22, 2.54, 2.65, 2.89, 2.91, 2.92, 2.93], "Al218–O254": [2.05, 2.1, 2.17, 2.69, 2.72, 2.72, 2.73]}}, "r²SCAN": {"distance_along_it_angstrom": [0.0, 0.62, 1.27, 1.79, 2.55, 3.14, 3.47], "uncorrected_energy_eV": [0.0, 0.06, 0.14, 0.24, 1.23, 2.35, 2.29], "lengths_angstrom": {"Al151–H263": [1.84, 1.85, 1.93, 1.95, 2.19, 2.47, 2.65], "Al152–H263": [2.86, 2.77, 2.7, 2.57, 2.47, 2.54, 2.55], "Al181–O204": [1.9, 1.97, 2.44, 2.7, 2.81, 2.74, 2.83], "Al181–H263": [1.76, 1.73, 1.67, 1.66, 1.69, 1.89, 2.05], "O204–Al208": [2.88, 2.61, 2.08, 1.98, 2.0, 2.14, 2.16], "O204–H263": [2.51, 2.54, 2.7, 2.56, 1.89, 1.2, 1.03], "Al218–O228": [2.22, 2.51, 2.6, 2.68, 2.68, 2.68, 2.68]}}}, "hydrogen's_vibrations_in_r²SCAN": {"moving_atoms_with_all_others_held": ["H263"], "harmonic_modes_per_cm": {"start": [897, 985, 1444], "top": ["895i", 1135, 1363], "end": [902, 1175, 2442]}, "zero_point_energy_to_add_eV": {"barrier": {"H": -0.051, "D": -0.036}, "reverse_barrier": {"H": -0.125, "D": -0.089}, "reaction_energy": {"H": 0.074, "D": 0.052}}}, "rates": {"about": "Estimates as (kT/h) exp(−barrier/kT), with any zero-point term above, and with no entropy or tunnelling. They are for atoms that already lie as at that end, so the supply of a reactant isn't in them. A barrier under 0.15 eV has none, nor has a path with no top between its ends, or an end that is held or that lies over a dip. The isotope ratio is from the harmonic partition functions of the modes above. An error of 0.1 eV is a factor of 18 at 125 °C, and of 6 at 400 °C.", "forward at 125 °C": {"log10_per_second": {"HSE06": -15.3, "HISS": -17.3, "r²SCAN": -16.4}, "spread_in_decades": 2.0, "rate_over_that_with_D_for_every_moving_H": 1.7}, "forward at 400 °C": {"log10_per_second": {"HSE06": -3.5, "HISS": -4.7, "r²SCAN": -4.2}, "spread_in_decades": 1.2, "rate_over_that_with_D_for_every_moving_H": 1.5}}, "electrons_in_HSE06": {"gap of InP, eV": 1.32, "start": {"iao_charges": {"H263": -0.26, "Al181": 1.24, "Al151": 1.25, "Al152": 1.34, "O204": -0.9}}, "top": {"iao_charges": {"H263": 0.16, "Al181": 0.94, "Al151": 1.18, "Al152": 1.28, "O204": -0.8}, "localised orbitals over the valence edge of InP": [{"eV": 0.04, "spin": "both", "filling": 1.0, "largest_shares": {"H263": 0.25, "Al181": 0.2, "O204": 0.16, "Al151": 0.08}}]}, "end": {"iao_charges": {"H263": 0.31, "Al181": 0.85, "Al151": 1.09, "Al152": 1.27, "O204": -0.75}, "localised orbitals over the valence edge of InP": [{"eV": 0.24, "spin": "both", "filling": 1.0, "largest_shares": {"Al181": 0.28, "H263": 0.16, "Al151": 0.14, "O129": 0.05}}]}}, "ends_in_HSE06": {"start": [{"atom": "H263", "bonds_angstrom": {"Al181": 1.766, "Al151": 1.845}, "bond_angles_degrees": [136.0]}, {"atom": "Al181", "bonds_angstrom": {"H263": 1.766, "O136": 1.771, "O259": 1.813, "O204": 1.899, "O155": 1.918}}, {"atom": "Al151", "bonds_angstrom": {"O253": 1.779, "O185": 1.792, "H263": 1.845, "O129": 1.848, "O160": 1.906}}, {"atom": "Al152", "bonds_angstrom": {"O189": 1.723, "O160": 1.778, "O132": 1.799, "O229": 1.855}, "bond_angles_degrees": [97.6, 98.1, 99.6, 103.6, 123.5, 138.2]}, {"atom": "O204", "bonds_angstrom": {"Al237": 1.766, "Al181": 1.899, "Al247": 1.958}, "bond_angles_degrees": [91.6, 91.9, 136.8]}], "end": [{"atom": "H263", "bonds_angstrom": {"O204": 1.0}}, {"atom": "Al181", "bonds_angstrom": {"O136": 1.778, "O155": 1.807, "O259": 1.854}, "bond_angles_degrees": [98.5, 99.8, 102.8]}, {"atom": "Al151", "bonds_angstrom": {"O253": 1.81, "O185": 1.811, "O129": 1.865, "O160": 1.909}, "bond_angles_degrees": [87.1, 90.6, 96.9, 98.8, 106.6, 164.1]}, {"atom": "Al152", "bonds_angstrom": {"O189": 1.729, "O160": 1.762, "O229": 1.807, "O132": 1.852}, "bond_angles_degrees": [91.9, 95.8, 104.7, 105.0, 119.1, 140.5]}, {"atom": "O204", "bonds_angstrom": {"H263": 1.0, "Al237": 1.802, "Al208": 2.047, "Al247": 2.253}, "bond_angles_degrees": [89.1, 100.2, 105.5, 107.0, 121.0, 130.4]}]}, "near_atoms_in_HSE06_angstrom": {"start": {"H263": [0.0, -1.6, -0.8], "O204": [0.54, 0.57, 0.34], "Al181": [1.07, -0.28, -1.27], "Al237": [0.34, 0.12, 2.03], "O189": [-1.5, 1.4, -1.02], "Al152": [-2.39, -0.05, -0.73], "Al151": [-0.59, -2.33, 0.79], "O259": [2.74, -0.08, -0.6], "Al247": [2.35, 1.23, 0.67], "O136": [0.72, 1.01, -2.44], "O160": [-2.23, -1.54, 0.23], "O253": [-0.35, -1.46, 2.32], "Al208": [-1.28, 2.79, 0.06], "O232": [2.1, 0.17, 2.11], "O129": [1.08, -3.13, 0.84], "O194": [-2.37, 0.91, 2.01], "O229": [-2.27, -0.83, -2.41], "O239": [1.83, 3.01, 0.25], "O155": [1.75, -1.45, -2.63], "O240": [-0.49, 3.08, 1.62], "O169": [-0.17, 0.96, 3.44], "O132": [-3.9, 0.7, -0.1], "Al218": [-3.83, 1.95, 1.39], "Al147": [1.11, -3.07, -2.93], "Al244": [-3.94, -2.16, 0.18], "Al170": [-2.95, 0.36, -3.57], "O165": [-0.34, -3.85, 3.63], "O150": [-4.93, -1.6, -1.16], "Al154": [-5.34, 0.22, -0.99], "O228": [-3.09, 3.02, 3.18], "O254": [-4.8, 1.08, 2.97], "Al213": [1.39, -5.11, 4.27]}, "top, those over 0.1 Å from the start": {"H263": [0.0, 0.0, 0.0], "O204": [0.17, 1.03, 0.65], "Al181": [1.05, -0.45, -1.5], "Al237": [0.2, 0.21, 2.23], "O189": [-1.55, 1.35, -1.12], "Al152": [-2.24, -0.21, -0.89], "Al151": [-0.65, -2.29, 0.86], "O259": [2.56, -0.06, -0.54], "Al247": [2.29, 1.3, 0.74], "O253": [-0.51, -1.37, 2.39], "Al208": [-1.05, 2.6, 0.15], "O232": [1.95, 0.16, 2.1], "O194": [-2.56, 1.01, 2.11], "O229": [-2.23, -0.93, -2.55], "O155": [1.78, -1.55, -2.73], "O240": [-0.53, 3.25, 1.75], "O169": [-0.3, 1.07, 3.61], "O132": [-3.83, 0.52, -0.27], "Al218": [-3.75, 1.8, 1.02], "Al147": [1.13, -3.19, -3.01], "Al244": [-4.04, -2.03, 0.24], "O165": [-0.6, -3.75, 3.64], "Al154": [-5.35, 0.13, -1.11], "O228": [-3.06, 3.22, 3.48], "O254": [-4.96, 1.09, 3.35], "Al213": [1.55, -5.18, 4.31]}, "end, those over 0.1 Å from the start": {"H263": [-0.08, 0.34, 0.08], "O204": [0.11, 1.09, 0.71], "Al181": [1.02, -0.53, -1.49], "Al237": [0.21, 0.19, 2.27], "Al152": [-2.28, -0.21, -0.9], "O259": [2.54, -0.08, -0.53], "O253": [-0.49, -1.38, 2.36], "Al208": [-1.09, 2.65, 0.15], "O232": [1.96, 0.19, 2.1], "O194": [-2.56, 1.03, 2.11], "O229": [-2.25, -0.93, -2.56], "O155": [1.8, -1.58, -2.74], "O240": [-0.54, 3.27, 1.76], "O169": [-0.3, 1.07, 3.62], "O132": [-3.85, 0.55, -0.28], "Al218": [-3.76, 1.81, 1.01], "Al147": [1.13, -3.2, -3.01], "Al244": [-4.04, -2.03, 0.24], "Al170": [-2.95, 0.3, -3.65], "O165": [-0.58, -3.75, 3.64], "Al154": [-5.36, 0.14, -1.12], "O228": [-3.06, 3.23, 3.48], "O254": [-4.96, 1.1, 3.36], "Al213": [1.54, -5.18, 4.31]}}, "other_routes_in_r²SCAN": ["Its top lies 0.13 eV over the given one's."], "run_times": ["r²SCAN relaxation in our DFT code (262 atoms): 101 s on 16 vCPUs (AMD EPYC).", "r²SCAN single point with a search for lower states in our DFT code, 4 runs (262 atoms): 168 to 301 s each on 16 vCPUs (AMD EPYC, Intel Xeon, Intel Xeon 6975P-C).", "sketches of the reaction's routes from a model of springs: 7 s on 2 vCPUs (AMD EPYC).", "searches for saddles and their ends with a learned potential, and not DFT (262 atoms): 84 s on one shared H100.", "r²SCAN single point in our DFT code, 4 runs (262 atoms): 70 to 93 s each on 16 vCPUs (AMD EPYC, Intel Xeon).", "r²SCAN relaxation of a reaction's end in our DFT code, 4 runs (262 atoms): 133 to 581 s each on 16 vCPUs (AMD EPYC, Intel Xeon).", "r²SCAN elastic band in our DFT code, 2 runs (262 atoms): 545 to 1,006 s each on 32 vCPUs (AMD EPYC, Intel Xeon).", "HSE06 relaxation in our DFT code (262 atoms): 233 s on 32 vCPUs (AMD EPYC).", "HSE06 single point with a search for lower states in our DFT code (262 atoms): 54 s on one H200.", "HSE06 relaxation of a reaction's end in our DFT code, 2 runs (262 atoms): 313 to 422 s each on 32 vCPUs (AMD EPYC, Intel Xeon).", "HSE06 elastic band in our DFT code (262 atoms): 7,417 s on 32 vCPUs (Intel Xeon).", "HSE06 single point with a search for lower states in our DFT code, 2 runs (262 atoms): 886 to 1,142 s each on 32 vCPUs (AMD EPYC).", "HSE06 single point with a search for lower states in our DFT code (262 atoms): 53 s on one H100.", "HISS single point with a search for lower states in our DFT code, 3 runs (262 atoms): 864 to 1,605 s each on 32 vCPUs (AMD EPYC, Intel Xeon).", "HISS single point with a search for lower states in our DFT code (262 atoms): 61 s on one H200.", "r²SCAN displacements of hydrogen in our DFT code, 3 runs (262 atoms): 472 to 798 s each on 16 vCPUs (Intel Xeon, Intel Xeon Platinum 8488C)."]}